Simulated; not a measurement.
{"material": "amorphous Al₇₁Hf₂₉ oxynitride with 6% N", "family": "amorphous high-κ oxides", "design": {"base": "Al", "second": "Hf", "second_percent": 29, "third": null, "third_percent": 0, "fourth": null, "fourth_percent": 0, "nitrogen": 6}, "nominal_atomic_percent": {"Al": 27.34, "Hf": 11.17, "N": 3.69, "O": 57.81}, "method": "One cell of this glass, which learned potentials quenched from the melt and DFT then relaxed. One cell's values scatter about the glass's. Springs kept the hot anions from pairing. So fast a quench leaves more disorder than a real glass has, and the composition may really crystallise or unmix. VASP then calculated the cells in r²SCAN+rVV10 at one k-point, without spin. A cell counts as relaxed if no force is over 0.15 eV/Å. A learned potential proposes how the ions follow a strain or a field, and directions in which it slides are pinned. That can leave one cell's modulus a fifth too high. The moduli are Voigt's averages, an upper bound. Neighbours are counted within 1.32 times the cation's usual distance to its three nearest anions, and their means are over the cations. The mean bond length averages each kind of bond's median. The formation energy is from the elements' crystals and molecules, whose runs had their own cutoff and k-meshes, with no correction. The electrons' responses are plain r²SCAN's. The spectrum is of independent electrons on a finer mesh, with the empty bands raised by HSE06's shift. Tauc's line is fitted where α is 30,000 to 200,000 per cm, and no gap is given where it ends well below the cells' lowest transitions. The index is at 633 nm, from ε∞ in a finite field, with that spectrum's dispersion.", "check_against_measurements": {"summary": "Against measurements on dense films and bulk glasses of oxides and oxynitrides, this method's mean error, and its root-mean-square error in a change, were: density 1% low and 5% (45 cases); Young's modulus 18% low and 21% (29 cases); index 1% high and 3% (34 cases); dielectric constant κ 3% low and 37% (76 cases); Tauc gap 13% low and 23% (31 cases, and 1 with no value). Over amorphous materials of all sorts, they were 1% high and 2% for 50 bond lengths, and 1% high and 13% for 53 coordination numbers. No formation energy or thermal conductivity was compared.", "properties": {"density": {"bar": "met", "least_change_taken_as_resolved": "12%"}, "Young's modulus": {"bar": "missed, with an error in a change of 21% (23% among films), against a bar of 11% and 64% for predicting no change", "least_change_taken_as_resolved": "26%"}, "refractive index": {"bar": "missed, with an error in a change of 4.1% among films, against a bar of 3.5% and 19% for predicting no change", "least_change_taken_as_resolved": "7%"}, "dielectric constant κ": {"bar": "missed, with an error in a change of 37% (45% among films), against a bar of 15% and 90% for predicting no change", "least_change_taken_as_resolved": "57%"}, "Tauc gap": {"bar": "missed, with an error in a change of 23%, against a bar of 9% and 39% for predicting no change", "least_change_taken_as_resolved": "26%"}, "mean bond length": {"bar": "missed, with an error in a change of 2.7% among films, against a bar of 2% and 22% for predicting no change", "least_change_taken_as_resolved": "4%"}, "mean coordination number": {"bar": "missed, with an error in a change of 13% (15% among films), against a bar of 10% and 69% for predicting no change", "least_change_taken_as_resolved": "17%"}}}, "atoms_in_the_cell": {"Al": 28, "Hf": 11, "N": 4, "O": 58}, "density_g_per_cm3": 5.498, "youngs_modulus_gpa": 161.588, "mean_coordination": 5.051, "mean_bond_length_angstrom": 1.92, "formation_energy_ev_per_atom": -3.213, "static_dielectric_constant": 11.682, "refractive_index": 1.867, "tauc_gap_ev": 5.372, "bulk_modulus_gpa": 135.447, "shear_modulus_gpa": 62.093, "electronic_dielectric_constant": 3.407, "hse06_gap_between_levels_at_gamma_ev": 4.784, "failures": [], "structure_from_the_learned_potential": {"cubic_cell_side_angstrom": 10.389, "positions_angstrom": {"Al": [[8.047, 5.483, 0.69], [0.149, 0.495, 6.829], [0.345, 7.071, 10.032], [10.307, 3.918, 10.311], [4.427, 4.199, 4.475], [9.736, 6.54, 4.466], [2.221, 5.918, 4.754], [6.119, 0.182, 0.34], [2.191, 0.785, 9.067], [6.082, 7.806, 1.147], [1.595, 6.458, 2.18], [0.851, 3.307, 5.627], [7.298, 5.6, 8.422], [3.254, 0.396, 1.418], [9.524, 7.295, 7.472], [4.095, 5.147, 0.416], [4.476, 2.706, 9.653], [6.827, 6.386, 3.372], [3.301, 9.381, 6.855], [8.137, 1.916, 5.273], [2.039, 3.671, 2.351], [3.181, 1.953, 6.65], [8.287, 4.697, 5.907], [5.637, 3.823, 7.033], [1.945, 1.395, 3.576], [8.372, 1.361, 0.549], [3.909, 8.515, 3.019], [0.173, 10.191, 10.24]], "Hf": [[7.894, 2.415, 8.313], [2.079, 5.305, 8.194], [8.933, 8.542, 1.8], [5.225, 7.304, 6.045], [6.327, 3.193, 2.368], [3.73, 8.143, 9.7], [7.505, 9.109, 8.592], [8.042, 9.149, 5.342], [0.849, 9.049, 4.54], [9.436, 3.835, 3.207], [4.917, 0.633, 4.673]], "N": [[8.307, 5.341, 4.065], [9.338, 8.298, 3.818], [7.511, 0.604, 9.425], [7.643, 6.913, 1.68]], "O": [[9.106, 2.658, 9.96], [2.829, 4.384, 3.803], [0.955, 7.161, 5.317], [9.508, 3.452, 5.45], [0.441, 7.511, 1.412], [7.034, 3.192, 6.088], [6.849, 5.049, 9.939], [6.82, 1.564, 1.321], [2.954, 9.687, 8.619], [5.867, 2.842, 8.479], [0.872, 2.757, 3.889], [1.657, 4.78, 6.209], [9.693, 5.583, 0.01], [4.001, 5.937, 5.293], [9.166, 9.009, 7.117], [4.504, 0.987, 0.156], [7.048, 9.386, 1.436], [9.717, 8.639, 9.948], [3.777, 4.565, 9.139], [4.292, 0.509, 6.668], [3.486, 8.931, 1.16], [1.047, 3.981, 9.02], [0.589, 5.564, 3.433], [5.353, 7.565, 2.755], [5.797, 8.863, 9.826], [0.511, 6.711, 8.255], [4.861, 6.708, 0.305], [6.095, 5.565, 7.086], [2.213, 6.832, 9.826], [6.537, 8.881, 6.918], [2.728, 2.04, 2.129], [3.165, 2.107, 8.508], [1.309, 1.968, 6.629], [0.413, 3.568, 1.557], [8.403, 4.39, 7.773], [5.716, 4.933, 3.4], [8.074, 2.409, 3.57], [0.454, 0.504, 8.629], [1.701, 10.122, 3.126], [4.878, 3.596, 0.867], [9.521, 0.237, 1.214], [2.561, 5.154, 1.393], [7.012, 0.445, 4.991], [8.092, 4.024, 1.662], [3.061, 1.5, 4.87], [8.086, 7.137, 8.569], [6.831, 7.565, 4.793], [5.219, 2.526, 3.909], [9.868, 0.116, 5.126], [1.603, 9.7, 6.327], [2.536, 7.37, 3.353], [8.825, 1.391, 6.916], [4.367, 10.315, 2.899], [4.187, 3.439, 6.198], [9.026, 6.352, 6.145], [3.926, 7.742, 7.545], [1.767, 0.395, 0.339], [4.143, 8.863, 5.086]]}}, "structure_relaxed_by_dft": {"cubic_cell_side_angstrom": 10.38, "positions_angstrom": {"Al": [[8.046, 5.479, 0.68], [0.131, 0.438, 6.821], [0.349, 7.062, 10.021], [10.303, 3.909, 10.297], [4.42, 4.201, 4.478], [9.715, 6.524, 4.464], [2.2, 5.883, 4.764], [6.11, 0.186, 0.343], [2.169, 0.8, 9.054], [6.071, 7.8, 1.15], [1.595, 6.463, 2.181], [0.82, 3.269, 5.643], [7.31, 5.602, 8.405], [3.241, 0.399, 1.421], [9.533, 7.298, 7.452], [4.09, 5.153, 0.402], [4.48, 2.694, 9.652], [6.827, 6.389, 3.367], [3.31, 9.374, 6.853], [8.105, 1.923, 5.263], [2.05, 3.677, 2.34], [3.177, 1.957, 6.647], [8.268, 4.697, 5.902], [5.623, 3.821, 7.045], [1.945, 1.396, 3.577], [8.357, 1.386, 0.566], [3.9, 8.52, 3.015], [0.163, 10.191, 10.239]], "Hf": [[7.888, 2.399, 8.297], [2.08, 5.3, 8.179], [8.924, 8.543, 1.797], [5.234, 7.305, 6.029], [6.322, 3.198, 2.38], [3.732, 8.148, 9.684], [7.519, 9.103, 8.602], [8.058, 9.151, 5.342], [0.889, 9.003, 4.515], [9.437, 3.824, 3.202], [4.912, 0.632, 4.674]], "N": [[8.301, 5.328, 4.058], [9.349, 8.276, 3.806], [7.519, 0.608, 9.427], [7.64, 6.912, 1.672]], "O": [[9.094, 2.665, 9.946], [2.825, 4.383, 3.797], [0.943, 7.128, 5.332], [9.474, 3.435, 5.438], [0.437, 7.508, 1.407], [7.012, 3.185, 6.089], [6.846, 5.051, 9.921], [6.797, 1.575, 1.318], [2.94, 9.691, 8.612], [5.867, 2.829, 8.481], [0.862, 2.744, 3.899], [1.634, 4.744, 6.203], [9.697, 5.576, 0.01], [3.978, 5.943, 5.301], [9.198, 9.019, 7.12], [4.497, 0.99, 0.156], [7.023, 9.384, 1.444], [9.695, 8.634, 9.95], [3.784, 4.58, 9.112], [4.3, 0.512, 6.671], [3.474, 8.929, 1.154], [1.069, 3.964, 9.022], [0.589, 5.556, 3.427], [5.331, 7.554, 2.75], [5.8, 8.857, 9.802], [0.514, 6.693, 8.245], [4.858, 6.711, 0.298], [6.105, 5.564, 7.066], [2.217, 6.824, 9.813], [6.564, 8.866, 6.91], [2.733, 2.046, 2.133], [3.167, 2.111, 8.503], [1.299, 1.931, 6.636], [0.426, 3.562, 1.552], [8.4, 4.379, 7.761], [5.71, 4.939, 3.413], [8.053, 2.404, 3.556], [0.438, 0.487, 8.619], [1.719, 10.119, 3.107], [4.865, 3.603, 0.865], [9.501, 0.244, 1.222], [2.565, 5.165, 1.393], [7.002, 0.443, 4.975], [8.088, 4.027, 1.661], [3.06, 1.501, 4.871], [8.101, 7.132, 8.56], [6.83, 7.568, 4.774], [5.209, 2.53, 3.916], [9.871, 0.075, 5.108], [1.61, 9.668, 6.309], [2.502, 7.402, 3.367], [8.803, 1.363, 6.889], [4.366, 10.31, 2.896], [4.175, 3.446, 6.2], [8.992, 6.36, 6.142], [3.951, 7.751, 7.544], [1.756, 0.416, 0.338], [4.138, 8.866, 5.082]]}}, "run_times": ["melt and quench on the learned potential PET-MAD-S 1.6 (with VASP's single points, to correct its pressure), 6 runs (96 to 104 atoms): 6,558 to 10,088 s each on 4 vCPUs (AMD EPYC).", "r²SCAN+rVV10 relaxation in VASP, 6 runs (96 to 104 atoms): 279 to 640 s each on 16 vCPUs (AMD EPYC, Intel Xeon).", "r²SCAN response to a field in VASP, 4 runs (96 to 101 atoms): 527 to 1,428 s each on 16 vCPUs (AMD EPYC, Intel Xeon).", "r²SCAN+rVV10 force constants in VASP, 4 runs (96 to 101 atoms): 457 to 992 s each on 16 vCPUs (AMD EPYC, Intel Xeon).", "r²SCAN+rVV10 elastic constants in VASP, 6 runs (96 to 104 atoms): 709 to 1,191 s each on 16 vCPUs (AMD EPYC).", "HSE06 levels in VASP, 4 runs (96 to 101 atoms): 115 to 229 s each on 16 vCPUs (AMD EPYC, Intel Xeon).", "r²SCAN optical spectrum in VASP, 4 runs (96 to 101 atoms): 406 to 603 s each on 16 vCPUs (AMD EPYC, Intel Xeon)."]}